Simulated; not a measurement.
{"formula": "Y3Ru0.25Rh0.75", "space_group": "Pnma", "property": "random alloy", "of": {"alloy": "Y3Ru1-xRhx", "x": 0.75}, "method": {"name": "r²SCAN on a special quasirandom cell of 64 atoms, at 0 K and without the entropy of mixing", "program": "The DFT code, and icet 4.0 for the arrangement", "known_error": "We have no test on such alloys, and in our tests on eight alloys of two metals, the mixing energy missed the measured or fitted one by 17 meV per atom on average, and by 48 in Cu–Au."}, "notes": ["The cell holds only 4 Ru atoms, so it is a rough stand-in for a random alloy.", "The distances are means over each shared site's 6 nearest atoms.", "The formation energy is relative to hcp Y (ferromagnetic in r²SCAN, unlike the real metal; the moments lower that metal by about 40 meV per Y atom), fcc Rh and hcp Ru."], "structure": {"cell": {"a": 7.199, "b": 9.504, "c": 6.357}, "sites": [["Y", "4c", 0.0408, 0.25, 0.139], ["Y", "8d", 0.1737, 0.0657, 0.6742], [{"Ru": 0.25, "Rh": 0.75}, "4c", 0.3829, 0.25, 0.9511]], "relaxed_in": "r²SCAN", "starting_structure": "one between the relaxed Y3Ru and Y3Rh, both begun in the structure of Y3Ru, which is a calculated one from the Materials Project"}, "values": {"mixing_energy_meV_per_atom": 2.2, "interaction_parameter_eV_per_shared_site": 0.047, "formation_energy_eV_per_atom": -0.461, "net_spin_moment_μB_per_atom": 0.1, "density_g_per_cm3": 5.64, "volume_Å3_per_atom": 27.18, "volume_above_vegards_law_percent": 0.1, "mean_nearest_neighbour_distances_Å": {"Y–Ru": 2.85, "Y–Rh": 2.85}}, "ground_state": {"method": "r²SCAN", "program": "dft", "energy_above_hull_meV_per_atom": 2}, "notes_on_the_results": {"notes": ["The mixing energy takes the end members on the cell's own k-points, and would be 2.2 meV per atom with them on their usual meshes. In our tests on small cells of metals, the k-points left errors of up to 4 meV per atom in the mixing energy.", "The cell's spins were started in the ferromagnetic order that was found for Y3Rh. No other start was tried, so a lower state may exist, and a real alloy's spins may be disordered. The mixing energy is taken from each end member's own lowest state, which for Y3Ru has no moments.", "The structure is the supercell's average, in Y3Ru's symmetry, and the atoms lie up to 0.21 Å from its sites. A learned potential took the relaxation's first steps, and DFT finished it."]}, "run_times": {"this_property": ["r²SCAN single point, 2 runs (16 atoms): 19 s (72 k-points, light settings) and 33 s (24 k-points, spin-polarised) on 4 vCPUs (AMD EPYC).", "r²SCAN single point, 3 runs (16 atoms): from 12 s to 13 s (both of those: 72 k-points, spin-polarised, light settings) on 16 vCPUs (AMD EPYC), summing to 38 s.", "r²SCAN relaxation (16 atoms, 96 k-points, 5 steps): 16 s on 16 vCPUs (AMD EPYC).", "r²SCAN single point with band energies (16 atoms, 120 k-points, bands at 126 k-points): 25 s on 16 vCPUs (AMD EPYC).", "The learned potential PET-MAD, first guess at the structure, which DFT may not use (16 atoms): 9 s on 4 vCPUs (Intel Xeon).", "r²SCAN single point, 2 runs (16 atoms): 14 s (72 k-points, light settings) and 39 s (24 k-points, spin-polarised) on 4 vCPUs (AMD EPYC).", "r²SCAN single point, 13 runs: from 14 s (16 atoms, 72 k-points, spin-polarised, light settings) to 16 min (64 atoms, 60 k-points, spin-polarised) on 16 vCPUs (AMD EPYC), summing to 24 min.", "r²SCAN relaxation, 3 runs: from 20 s (16 atoms, 96 k-points, 6 steps) to 8.1 min (64 atoms, 3×3×3 k-mesh, spin-polarised, 2 steps) on 16 vCPUs (AMD EPYC), summing to 9.4 min.", "r²SCAN single point with band energies (16 atoms, 240 k-points, bands at 116 k-points, spin-polarised): 91 s on 16 vCPUs (AMD EPYC).", "The learned potential PET-OMat, relaxations of the shaken end members, with the choice of their supercell (64 atoms): 15 s on 4 vCPUs (Intel Xeon).", "icet and the learned potential PET-OMat, search for a special quasirandom structure, and its relaxation to start DFT from (64 atoms): 21 s on 4 vCPUs (Intel Xeon).", "r²SCAN relaxation, unconverged (64 atoms, 3×3×3 k-mesh, spin-polarised, 6 steps): 28 min on 16 vCPUs (AMD EPYC).", "Together these used 17 vCPU-hours.", "Its runs, timed or not, include those on its pure end members."]}}